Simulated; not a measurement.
{"formula": "VFePt6", "space_group": "P4/mmm", "property": "electric field gradients and quadrupole couplings", "method": {"name": "r²SCAN", "program": "dft", "known_error": "These runs use the DFT code's usual PAW data, as the ground state did."}, "notes": ["The gradients are for atoms at rest. Vzz is the tensor's principal value of largest size. A coupling is the size of eQVzz/h, for the isotope's tabulated quadrupole moment Q (Stone, IAEA, INDC(NDS)-0833, 2021). A site's number counts its element's sites in the structure's order.", "Spin–orbit coupling is left out, which can move the gradients at and beside Pt. In our tests it moved some heavy elements' by next to nothing, and Bi's in Bi₂Se₃ by over half.", "The gradients are those of the magnetic state, whose order, uneven filling of the orbitals or slight distortion can give a site a gradient or an asymmetry that the structure's symmetry forbids. Where it makes a site's atoms differ, the largest is given. An NQR line leaves out the hyperfine field of that order, which would split it.", "The remaining notes are on the crystal's structure and ground state.", "r²SCAN can give a metal moments that are too large, or that the real one lacks, and can choose the wrong order."], "caution": "Some of these results are doubtful; see the notes after them.", "structure": {"cell": {"a": 3.89, "c": 7.784}, "sites": [["V", "1a", 0, 0, 0], ["Fe", "1b", 0, 0, 0.5], ["Pt", "1c", 0.5, 0.5, 0], ["Pt", "1d", 0.5, 0.5, 0.5], ["Pt", "4i", 0, 0.5, 0.2491]], "relaxed_in": "r²SCAN", "starting_structure": "a calculated one from the Alexandria database"}, "values": {"sites": {"V": {"Vzz_1e21_V_per_m2": -2.26, "asymmetry": 0.0, "isotope": "51V", "quadrupole_coupling_size_MHz": 2.84, "highest_NQR_line_MHz": 0.609}, "Fe": {"Vzz_1e21_V_per_m2": 2.63, "asymmetry": 0.0}, "Pt1": {"Vzz_1e21_V_per_m2": -7.41, "asymmetry": 0.0, "Vzz_axis": "along c"}, "Pt2": {"Vzz_1e21_V_per_m2": -3.02, "asymmetry": 0.0, "Vzz_axis": "along c"}, "Pt3": {"Vzz_1e21_V_per_m2": -5.93, "asymmetry": 0.05, "Vzz_axis": "at right angles to c"}}}, "ground_state": {"method": "r²SCAN", "program": "dft", "energy_above_hull_meV_per_atom": 0, "magnetic_order": "ferromagnetic"}, "notes_on_the_results": {"notes": ["By Löwdin's projections in the DFT code, Pt1's d orbitals hold 8.95 electrons, and dxy + dx²−y² − (dxz + dyz)/2 − dz² is +0.01, with z along the axis of Vzz; Pt2's d orbitals hold 9.01 electrons, and dxy + dx²−y² − (dxz + dyz)/2 − dz² is +0.07, with z along the axis of Vzz; Pt3's d orbitals hold 8.98 electrons, and dxy + dx²−y² − (dxz + dyz)/2 − dz² is +0.05, with z along the axis of Vzz. These counts move charge from anions to cations, so they compare only between sites with like neighbours, and to about 0.03 electron. A positive imbalance makes Vzz more positive, but uneven p orbitals, which aren't counted, often outweigh it.", "The gradient at Pt1, Pt2 and Pt3 is what is left of large parts that cancel.", "At V and Fe, a coarser mesh of k-points may change the gradient by up to a quarter, or by 0.04 × 10²¹ V/m² where it is small.", "We haven't compared a gradient at Pt1, Pt2 and Pt3 with measurement, so the known error doesn't cover it."]}, "run_times": {"this_property": ["r²SCAN single point with electric field gradients (8 atoms, 3,388 k-points, spin-polarised): 2.0 min on 16 vCPUs (Intel Xeon).", "r²SCAN single point with electric field gradients on a coarser k-mesh as a check (8 atoms, 1,536 k-points, spin-polarised): 82 s on 4 vCPUs (Intel Xeon).", "r²SCAN single point (8 atoms, 784 k-points, spin-polarised): 77 s on 4 vCPUs (AMD EPYC).", "Together these used 42 vCPU-minutes."]}}